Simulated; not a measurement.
{"formula": "Ag6Al", "space_group": "C2/m", "property": "Bader charges", "method": {"name": "r²SCAN, with Bader's analysis of the density", "program": "our DFT code", "known_error": "In our tests on over 100 crystals, our DFT code's and VASP's mean charges of an element differed by 0.01 e in the median, and by about 0.3 e at most, in perchlorates, where our DFT code's match a calculation with all the electrons."}, "notes": ["Sites are numbered by element in the order of the structure's list, and are given only where an element's atoms differ by 0.05 e or more.", "A Bader charge is not an oxidation state: in a salt it's usually smaller, and in an alloy it also counts how the atoms share the space.", "Our own script averages the atoms' charges, and gives any maximum of the density on a bond between two like atoms of a non-metal or metalloid to those atoms.", "Electrons between the atoms, as in an electride, count as an atom's unless the density has a maximum there."], "structure": {"cell": {"a": 9.071, "b": 4.123, "c": 6.4, "beta": 97.86}, "sites": [["Ag", "4i", 0.1433, 0, 0.421], ["Ag", "4i", 0.2819, 0, 0.8599], ["Ag", "4i", 0.4333, 0, 0.2816], ["Al", "2a", 0, 0, 0]], "relaxed_in": "r²SCAN", "starting_structure": "a calculated one from the Alexandria database"}, "values": {"mean_charges_e": {"Ag": -0.17, "Al": 1.03}, "charges_of_unlike_sites_e": {"Ag1": -0.1, "Ag2": -0.23, "Ag3": -0.18}, "mean_basin_volumes_Å3": {"Ag": 17.8, "Al": 11.9}}, "ground_state": {"method": "r²SCAN", "program": "our DFT code", "energy_above_hull_meV_per_atom": 27, "magnetic_order": "none"}, "run_times": {"this_property": ["Our DFT code, r²SCAN single point with Bader charges (7 atoms, 768 k-points): 6 s on 16 vCPUs (AMD EPYC)."]}}